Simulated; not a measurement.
{"formula": "CaIn2", "space_group": "P6_3/mmc", "property": "optical response and colour of a metal", "method": {"name": "r²SCAN", "program": "dft", "known_error": "In our tests on 21 metals, its reflectance near 633 nm missed the measured one by 4 percentage points in the median, but by 19 to 28 in copper, TiN and AuAl₂, and in an earlier test by 38 in VN."}, "notes": ["The spectrum is that of independent particles, without local fields or spin–orbit coupling. The free electrons' damping isn't calculated, but taken as 0.1 eV. The transitions between bands are smeared by 0.1 eV, and their lifetimes, which would smooth peaks and dips, are left out.", "A reflectance is a flat surface's at normal incidence, and the colour is that of its mirror reflection in daylight. They and ε are means over polarisations. The film is free-standing and has that mean ε, and the sunlight is AM1.5G. The sphere is far smaller than the wavelength, and a value for a range is a mean over photon energy.", "The lowest plasmon is taken as the first energy at which ε₁ rises through zero with an ε₂ under 2, or under 5 if that zero is sharp. The strongest peak of energy loss can lie far higher. Over 8 eV ε₁ often grazes zero, so the plasmon can be many eV wide, and another zero could have counted. Its energy hasn't been tested against measurement."], "caution": "The crystal's structure or ground state is in some doubt; see the notes after the results.", "structure": {"cell": {"a": 4.899, "c": 7.802}, "sites": [["Ca", "2b", 0, 0, 0.25], ["In", "4f", "1/3", "2/3", 0.0497]], "relaxed_in": "r²SCAN", "starting_structure": "a calculated one from the Materials Project"}, "values": {"unscreened_plasma_energy_of_free_electrons_eV": 2.06, "least_unscreened_plasma_energy_over_polarisations_eV": 1.53, "polarisation_of_plasmon_and_onset": "across c", "lowest_plasmon_eV": 11.53, "interband_onset_eV": null, "reflectance_percent": {"450 nm": 66, "550 nm": 69, "633 nm": 69, "650 nm": 67}, "permittivity_at_633_nm": {"ε1": 7.3, "ε2": 65}, "interband_ε2": {"0.5 eV": 6.7, "0.75 eV": 5.5, "1 eV": 8.9, "1.25 eV": 18, "1.5 eV": 25, "2 eV": 61, "3 eV": 15, "5 eV": 3.5}, "colour_CIELAB": {"L*": 86, "a*": 0, "b*": 3, "C*": 3}, "sunlight_absorbed_by_an_opaque_piece_percent": 41, "daylight_through_a_10_nm_film_percent": 10, "width_of_hyperbolic_range_eV": 0.0, "absorption_of_a_small_sphere_in_water_um2_per_um3": {"400 to 700 nm": 9.6, "700 to 1350 nm": 1.6}, "mean_interband_ε2_from_800_to_2500_nm": 13}, "ground_state": {"method": "r²SCAN", "program": "dft", "energy_above_hull_meV_per_atom": 0, "magnetic_order": "none"}, "notes_on_the_results": {"notes": ["The free electrons' plasma energy is 2.06 eV (2.3 across c and 1.5 along c). The plasmon is given for light polarised across c, where the crystal conducts best. That polarisation's ε₁ first rises through zero at 0.39 eV, but with an ε₂ of 13 that is too damped to count as a plasmon. The lowest zero that is sharp, or has little loss, is the plasmon at 11.53 eV.", "Up to 8 eV, the mean ε₂ of the transitions between bands has a local peak of 65 at 2.0 eV. For light polarised across c, the ε₂ of the transitions between bands is already over 1 at 0.3 eV, the lowest energy that is looked at, so no onset is given. A clear window, in which it stays under 1 just above the plasmon, is looked for only where the plasmon lies under 5 eV.", "At 633 nm, by axis, ε is 16 + 55i across c and −9.7 + 85i along c. Depending on the polarisation, it reflects 66% across c and 75% along c, a contrast of 9 points.", "The absorption of a small sphere of it in water has no strong, clear peak between 0.5 and 5 eV, but rises to 137 μm² per μm³ by 5 eV. The sphere's plasmon needs ε₁ near −3.5 and a small ε₂.", "From 1.94 eV to 2.07 eV, ε₁ is negative for one polarisation and positive for another, and that is the widest of several such stretches. But to count as hyperbolic it has to be larger in size than ε₂ in both, and no such range is 0.05 eV wide. Within that stretch it comes nearest at 1.98 eV, where ε is 12 + 55i across c and −17 + 79i along c.", "The remaining notes are on the crystal's structure and ground state.", "Learned potentials relaxed some other structures of this formula and put them higher, and DFT didn't calculate them, so one may still be lower."]}, "run_times": {"this_property": ["r²SCAN single point with independent-particle optics (6 atoms, 486 k-points, 55 empty bands): 8.6 min on 4 vCPUs (Intel Xeon)."]}}